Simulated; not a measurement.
{"formula": "SrZnF4", "space_group": "I4_1/a", "property": "Seebeck coefficient against doping and temperature", "of": {"carriers": "holes"}, "method": {"name": "Boltzmann equation at a constant relaxation time, on r²SCAN's bands with spin–orbit coupling", "program": "The DFT code and BoltzTraP2 26.3.1"}, "notes": ["BoltzTraP2 interpolated the bands from 81 k-points that symmetry leaves distinct, and misses further points near the edges by about 1 meV.", "Each mass is that of one parabolic band with as many holes and the same conductivity or Seebeck coefficient.", "The values without an axis are for grains of all orientations side by side.", "While one sign of carrier conducts, the coefficient depends on how the relaxation time changes with energy, and not on its length. The second set of values has scattering in proportion to the density of states, which in doped crystals missed measurements by more, nearly always falling short, and sometimes had the wrong sign.", "Doping only moves the Fermi level in the static crystal's bands, which is crude at 10²¹ per cm³. Phonon drag and polarons are left out, and whether the crystal can be so doped or so heated isn't calculated.", "The remaining notes are on the crystal's structure and ground state.", "The gap of a halide in r²SCAN is typically 25 to 35% too narrow, by our tests."], "caution": "Some of these results are doubtful; see the notes after them.", "values": {"net_doping_per_cm3": [1e+18, 1e+19, 1e+20, 1e+21], "seebeck_coefficient_microvolt_per_K": {"300 K": [783, 585, 389, 207], "600 K": [857, 659, 461, 263], "900 K": [892, 694, 496, 298]}, "seebeck_coefficient_with_scattering_by_density_of_states_microvolt_per_K": {"300 K": [672, 474, 278, 99], "600 K": [794, 596, 398, 205], "900 K": [856, 658, 460, 265]}, "seebeck_coefficient_by_axis_microvolt_per_K": {"a": {"300 K": [806, 608, 412, 225], "600 K": [871, 673, 475, 276], "900 K": [906, 707, 509, 311]}, "c": {"300 K": [750, 552, 356, 177], "600 K": [829, 631, 432, 235], "900 K": [860, 662, 463, 264]}}, "conductivity_over_relaxation_time_1e18_per_ohm_m_s": {"300 K": [0.0024, 0.024, 0.24, 2.1], "600 K": [0.0012, 0.012, 0.12, 1.2], "900 K": [0.00088, 0.0088, 0.088, 0.85]}, "conductivity_over_relaxation_time_by_axis_1e18_per_ohm_m_s": {"a": {"300 K": [0.0021, 0.021, 0.21, 1.9], "600 K": [0.0013, 0.013, 0.12, 1.2], "900 K": [0.00094, 0.0094, 0.094, 0.91]}, "c": {"300 K": [0.003, 0.03, 0.29, 2.3], "600 K": [0.0012, 0.012, 0.12, 1.1], "900 K": [0.00076, 0.0076, 0.075, 0.71]}}, "fermi_level_below_the_valence_band_top_eV": {"300 K": [-0.17, -0.11, -0.05, 0.01], "600 K": [-0.42, -0.3, -0.18, -0.06], "900 K": [-0.68, -0.5, -0.32, -0.14]}, "conductivity_mass_in_electron_masses": {"300 K": [12, 12, 12, 14], "600 K": [23, 23, 23, 24], "900 K": [32, 32, 32, 33]}, "seebeck_mass_in_electron_masses": {"300 K": [9.4, 9.4, 9.5, 10], "600 K": [8.4, 8.4, 8.4, 8.1], "900 K": [7.3, 7.3, 7.3, 7.2]}, "highest_power_factor_over_relaxation_time_1e10_W_per_m_K2_s": {"300 K": 8.8, "600 K": 8.1, "900 K": 7.5}, "doping_at_that_power_factor_per_cm3": {"300 K": 1e+21, "600 K": 1e+21, "900 K": 1e+21}, "seebeck_coefficient_at_that_power_factor_microvolt_per_K": {"300 K": 207, "600 K": 263, "900 K": 298}, "gap_of_these_bands_eV": 5.91}, "structure": {"origin_choice": 2, "cell": {"a": 5.445, "c": 11.635}, "sites": [["Sr", "4a", 0, 0.25, 0.125], ["Zn", "4b", 0, 0.25, 0.625], ["F", "16f", 0.1638, -0.0036, 0.7103]], "relaxed_in": "r²SCAN", "starting_structure": "a measured one from the Crystallography Open Database"}, "ground_state": {"method": "r²SCAN", "program": "dft", "energy_above_hull_meV_per_atom": 17, "magnetic_order": "none"}, "notes_on_the_results": {"notes": ["The holes are so heavy that they may hop rather than move in bands, which the calculation assumes.", "The bands have a gap of 5.91 eV, against a gap of 5.91 eV without spin–orbit coupling.", "Within 0.3 eV of their top, the valence bands have maxima at Γ (one valley), at Γ (one valley, 0.06 eV lower) and at Γ (one valley, shared by 2 bands, 0.21 eV lower).", "The highest power factor is sought among the dopings of 10¹⁷ to 10²¹ per cm³ that give the coefficient the carriers' own sign, and leave the Fermi level within 0.5 eV of the gap. At 300, 600 and 900 K it is still rising at one of those limits."], "on_the_method": {"known_error": "In our only tests with gaps over 1 eV in r²SCAN, on three oxides and TiCoSb, whose gaps reach 2.2 eV, it fell short of all 14 measured coefficients, typically by a third."}}, "run_times": {"this_property": ["r²SCAN+SOC single point with band energies, 3 runs (12 atoms, 75 k-points): from 11 s (bands at 18 k-points) to 13 s (bands at 48 k-points) on 16 vCPUs (AMD EPYC), summing to 36 s.", "BoltzTraP2, band interpolation and Boltzmann transport (12 atoms, 16 bands, 81 irreducible k-points): 10 s on 4 vCPUs (AMD EPYC).", "BoltzTraP2, band interpolation and search for valleys (12 atoms, 16 bands, 81 irreducible k-points): 4 s on 4 vCPUs (AMD EPYC).", "Together these used 11 vCPU-minutes."]}}